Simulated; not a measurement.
{"material": "amorphous La₀.₉Ca₀.₁O₁.₄₅ on Si", "family": "amorphous insulators on silicon, germanium and other cubic channels", "design": {"channel": "Si", "host": "La", "guest": "Ca", "share": 0.1, "nitrogen": 0}, "what": "one periodic stack of amorphous La₀.₉Ca₀.₁O₁.₄₅ and Si(001), with two interfaces", "formula": "Ca4La36O74Si88", "method": "A stack is periodic, with two abrupt interfaces on Si(001), and has no native oxide, interlayer, hydrogen or fixed charge. The insulator has just enough extra anions to take the electrons of the faces' cut bonds. The insulator was melted and quenched between the faces by the learned potential PET-MAD, with every mass set to 25 u, under restraints that keep the channel whole, its back bonds free of anions, the anions apart and the film unpolarised. Then r²SCAN relaxed it for up to about eight steps at one k-point, with the channel's inner planes held, and lined up the two sides by the potentials at their atoms. The insulator's edges are medians over 6 cells of the glass alone, which PET-MAD quenched and r²SCAN relaxed. They are from PBE0 with 1/ε∞ of exact exchange, in one snapshot of PET-MAD's zero-point and 300 K vibrations. The channel's edges are HSE06's at r²SCAN's lattice, with the valence edge raised as spin–orbit coupling raises r²SCAN's. The code is our DFT code, but for the channel's lattice and spin–orbit shift and the glass's ε∞, which are VASP's.", "check_against_measurements": {"summary": "This method failed its check, against internal photoemission from one group on 12 channels and photoemission from seven groups on silicon. Between channels, a change in the insulator's conduction edge over the channel's valence edge was 0.68 eV off (root mean square), where 0.5 was allowed and predicting no change gives 0.70. A change of insulator was 0.69 eV off for electrons, against 0.64, and 0.87 for holes, against 0.92. Without silica, both were about twice as far off as predicting no change. Against internal photoemission, the conduction edges of insulators other than silica lay 0.5 eV too low on silicon, on average, and 0.5 eV too high on germanium. Barriers for holes were 0.7 eV too high on average, and Al₂O₃'s and HfO₂'s on silicon 0.9 to 2.3 eV too high. Nine of the alloy channels weren't compared, SiGe among them. The channel's gap, which the barrier for electrons subtracts, is unchecked, as are the density, the permittivity and the bonds.", "properties": {}}, "caveats": ["The potential feels no long-range field, and it sets where the ions near the interface end up, and so the interface's dipole. Melting eight pairs again in r²SCAN moved their mean barriers by up to 0.7 eV, and the standard errors leave that out.", "A stack has a gap if r²SCAN gives it over 0.3 eV at its one k-point. The others are averaged in, and the mean is unsound if they are the majority.", "By our own rule, a cell is partly crystallised if its cations' strongest Bragg peak is over half a perfect crystal's. Glassy ones have 0.15 to 0.4 of it, and some lie between.", "The hybrid's gaps of these glasses can miss those of real films by about 2 eV either way. Silica's is 9.9 eV against a measured 8.9 (Afanas'ev and Stesmans, 2000)."], "against_photoemission": "This very pair wasn't compared. In the check's AlLaO₃ on Si, the insulator's conduction edge over the channel's valence edge is within 0.1 eV of one group's measured value, and the barrier for holes is 0.36 eV above what follows from that group's gap of the insulator. In the check's LaLuO₃ on Si, the insulator's conduction edge over the channel's valence edge is 0.12 eV below one group's measured value, and the barrier for holes is 0.21 eV above what follows from that group's gap of the insulator. In the check's LaScO₃ on Si, the insulator's conduction edge over the channel's valence edge is 0.18 eV below one group's measured value, and the barrier for holes is within 0.1 eV of what follows from that group's gap of the insulator. This design may miss by another amount.", "this_stack": {"electron_barrier_ev": 1.563, "hole_barrier_ev": 2.083, "r2scan_gap_at_one_k_point_ev": 1.113}, "mean_of_all_stacks": {"electron_barrier_ev": 1.437, "hole_barrier_ev": 2.209, "percent_with_a_gap": 100.0}, "partly_crystallised": false, "strongest_bragg_peak_of_the_cations": 0.491, "mean_atom_of_the_channel_faces": {"bonds_to_insulator_anions": 2.0, "bonds_to_insulator_cations": 0.0, "bonds_along_the_face": 0.0, "share_with_under_four_bonds": 0.0}, "largest_force_left_ev_angstrom": 0.112, "quench_ps": 13.8, "structure_from_learned_potential": {"lattice_angstrom": [[10.88, 0.0, 0.0], [0.0, 10.88, 0.0], [0.0, 0.0, 31.267]], "sites_fractional": [["Si", 0.0138, 0.0093, 0.4339], ["Si", 0.2159, 0.2193, 0.44], ["Si", 0.9672, 0.4788, 0.4435], ["Si", 0.2671, 0.7545, 0.4386], ["Si", 0.4702, 0.9643, 0.4393], ["Si", 0.7696, 0.2645, 0.4317], ["Si", 0.5253, 0.5068, 0.4292], ["Si", 0.7343, 0.7141, 0.4371], ["Si", 0.1175, 0.3735, 0.398], ["Si", 0.3692, 0.1182, 0.396], ["Si", 0.1299, 0.8691, 0.3933], ["Si", 0.3747, 0.6202, 0.3925], ["Si", 0.6316, 0.3695, 0.3869], ["Si", 0.88, 0.1234, 0.3904], ["Si", 0.6251, 0.8685, 0.3962], ["Si", 0.8762, 0.6163, 0.3929], ["Si", 0.0019, 0.2525, 0.3485], ["Si", 0.2491, 0.9974, 0.3487], ["Si", 0.0001, 0.7479, 0.3497], ["Si", 0.2454, 0.4954, 0.3507], ["Si", 0.4951, 0.2436, 0.3491], ["Si", 0.7472, 0.9972, 0.35], ["Si", 0.4996, 0.7488, 0.3491], ["Si", 0.7528, 0.5005, 0.3461], ["Si", 0.125, 0.125, 0.3045], ["Si", 0.375, 0.375, 0.3045], ["Si", 0.125, 0.625, 0.3045], ["Si", 0.375, 0.875, 0.3045], ["Si", 0.625, 0.125, 0.3045], ["Si", 0.875, 0.375, 0.3045], ["Si", 0.625, 0.625, 0.3045], ["Si", 0.875, 0.875, 0.3045], ["Si", 0.0, 0.0, 0.261], ["Si", 0.25, 0.25, 0.261], ["Si", 0.0, 0.5, 0.261], ["Si", 0.25, 0.75, 0.261], ["Si", 0.5, 0.0, 0.261], ["Si", 0.75, 0.25, 0.261], ["Si", 0.5, 0.5, 0.261], ["Si", 0.75, 0.75, 0.261], ["Si", 0.125, 0.375, 0.2175], ["Si", 0.375, 0.125, 0.2175], ["Si", 0.125, 0.875, 0.2175], ["Si", 0.375, 0.625, 0.2175], ["Si", 0.625, 0.375, 0.2175], ["Si", 0.875, 0.125, 0.2175], ["Si", 0.625, 0.875, 0.2175], ["Si", 0.875, 0.625, 0.2175], ["Si", 0.0, 0.25, 0.174], ["Si", 0.25, 0.0, 0.174], ["Si", 0.0, 0.75, 0.174], ["Si", 0.25, 0.5, 0.174], ["Si", 0.5, 0.25, 0.174], ["Si", 0.75, 0.0, 0.174], ["Si", 0.5, 0.75, 0.174], ["Si", 0.75, 0.5, 0.174], ["Si", 0.125, 0.125, 0.1305], ["Si", 0.375, 0.375, 0.1305], ["Si", 0.125, 0.625, 0.1305], ["Si", 0.375, 0.875, 0.1305], ["Si", 0.625, 0.125, 0.1305], ["Si", 0.875, 0.375, 0.1305], ["Si", 0.625, 0.625, 0.1305], ["Si", 0.875, 0.875, 0.1305], ["Si", 0.0004, 0.0022, 0.0861], ["Si", 0.2503, 0.2517, 0.0859], ["Si", 0.0011, 0.5013, 0.0871], ["Si", 0.2523, 0.75, 0.0878], ["Si", 0.5018, 0.0012, 0.0874], ["Si", 0.7516, 0.2513, 0.0871], ["Si", 0.5005, 0.502, 0.086], ["Si", 0.7497, 0.7518, 0.0859], ["Si", 0.1307, 0.3832, 0.0423], ["Si", 0.3838, 0.1315, 0.0437], ["Si", 0.135, 0.8815, 0.0448], ["Si", 0.3809, 0.6332, 0.0425], ["Si", 0.6328, 0.3823, 0.0436], ["Si", 0.8806, 0.133, 0.0421], ["Si", 0.6285, 0.8818, 0.0423], ["Si", 0.8801, 0.6301, 0.0433], ["Si", 0.9848, 0.2828, 0.9994], ["Si", 0.2757, 0.9918, 0.0015], ["Si", 0.0283, 0.7392, 0.0033], ["Si", 0.2407, 0.5277, 0.9991], ["Si", 0.5273, 0.2414, 0.0009], ["Si", 0.7364, 0.0269, 0.9997], ["Si", 0.485, 0.7786, 0.9987], ["Si", 0.7718, 0.4922, 0.9992], ["O", 0.2067, 0.8466, 0.8966], ["La", 0.9319, 0.6408, 0.8079], ["La", 0.7122, 0.932, 0.5139], ["O", 0.8727, 0.0477, 0.5454], ["La", 0.5189, 0.4985, 0.9129], ["O", 0.7234, 0.5472, 0.9543], ["O", 0.7931, 0.0121, 0.694], ["La", 0.6775, 0.7212, 0.6059], ["O", 0.1442, 0.6727, 0.8299], ["O", 0.6871, 0.9385, 0.594], ["O", 0.6615, 0.9143, 0.7678], ["O", 0.9112, 0.4228, 0.8147], ["Ca", 0.1945, 0.4618, 0.5227], ["O", 0.6234, 0.6125, 0.4481], ["La", 0.4165, 0.8811, 0.9006], ["O", 0.465, 0.7041, 0.6165], ["O", 0.0141, 0.3343, 0.55], ["La", 0.0725, 0.256, 0.8193], ["O", 0.631, 0.1336, 0.9869], ["O", 0.8648, 0.3675, 0.4547], ["O", 0.0247, 0.901, 0.6722], ["O", 0.8852, 0.1719, 0.7825], ["La", 0.8859, 0.0052, 0.62], ["La", 0.3084, 0.5269, 0.8176], ["O", 0.9058, 0.7392, 0.5862], ["O", 0.8724, 0.1722, 0.88], ["La", 0.8037, 0.9936, 0.8252], ["La", 0.7163, 0.3668, 0.6446], ["O", 0.7035, 0.2011, 0.4729], ["O", 0.845, 0.2249, 0.6157], ["O", 0.3803, 0.5667, 0.5447], ["La", 0.1548, 0.9051, 0.8242], ["O", 0.9487, 0.8864, 0.7794], ["O", 0.1628, 0.1234, 0.8708], ["O", 0.7867, 0.9816, 0.9535], ["O", 0.4435, 0.9631, 0.6811], ["La", 0.059, 0.6715, 0.648], ["O", 0.1295, 0.6303, 0.988], ["O", 0.2674, 0.2638, 0.4868], ["O", 0.1797, 0.4743, 0.6727], ["O", 0.2138, 0.6968, 0.4825], ["Ca", 0.923, 0.5294, 0.5682], ["O", 0.1136, 0.4015, 0.8799], ["O", 0.5182, 0.0184, 0.485], ["O", 0.6596, 0.8579, 0.8692], ["O", 0.4446, 0.6435, 0.866], ["O", 0.2709, 0.313, 0.5879], ["La", 0.785, 0.7697, 0.9197], ["La", 0.315, 0.3412, 0.7136], ["O", 0.9443, 0.9378, 0.4716], ["La", 0.3599, 0.7799, 0.5493], ["O", 0.5993, 0.2195, 0.5572], ["La", 0.1222, 0.6577, 0.9051], ["La", 0.6471, 0.1723, 0.9032], ["O", 0.2186, 0.0598, 0.9608], ["O", 0.4665, 0.2305, 0.7571], ["O", 0.5744, 0.7735, 0.537], ["La", 0.8269, 0.2448, 0.5391], ["La", 0.5303, 0.0775, 0.6083], ["O", 0.1946, 0.3923, 0.7728], ["La", 0.733, 0.318, 0.7984], ["Ca", 0.5794, 0.5681, 0.5222], ["O", 0.9851, 0.7927, 0.9572], ["La", 0.1745, 0.0982, 0.5439], ["O", 0.1603, 0.082, 0.7808], ["La", 0.4932, 0.2349, 0.4971], ["La", 0.2606, 0.2693, 0.9186], ["O", 0.1032, 0.2305, 0.6964], ["La", 0.9984, 0.0654, 0.7288], ["La", 0.2279, 0.9746, 0.6506], ["O", 0.9695, 0.6331, 0.729], ["O", 0.7901, 0.7451, 0.4839], ["La", 0.3425, 0.5023, 0.6143], ["O", 0.7115, 0.5103, 0.5781], ["O", 0.3781, 0.8848, 0.9851], ["O", 0.3804, 0.9209, 0.8256], ["O", 0.3873, 0.3601, 0.864], ["O", 0.8751, 0.3844, 0.9847], ["O", 0.7593, 0.3853, 0.7236], ["La", 0.0159, 0.7707, 0.5139], ["O", 0.7286, 0.6561, 0.7817], ["O", 0.4516, 0.0917, 0.8947], ["La", 0.9007, 0.3953, 0.8992], ["O", 0.9158, 0.6159, 0.8865], ["O", 0.9226, 0.4712, 0.6465], ["O", 0.37, 0.8589, 0.4553], ["O", 0.0911, 0.0924, 0.6094], ["La", 0.8117, 0.8061, 0.7236], ["La", 0.9857, 0.4293, 0.7189], ["O", 0.0038, 0.5399, 0.4891], ["O", 0.6831, 0.3765, 0.8795], ["O", 0.0367, 0.2438, 0.953], ["O", 0.13, 0.571, 0.5844], ["O", 0.4606, 0.4802, 0.6809], ["O", 0.2915, 0.4894, 0.9522], ["O", 0.492, 0.4353, 0.4732], ["O", 0.5355, 0.734, 0.9525], ["O", 0.5794, 0.208, 0.6616], ["O", 0.9397, 0.8902, 0.8725], ["Ca", 0.6151, 0.5398, 0.7293], ["O", 0.1589, 0.8892, 0.5429], ["La", 0.0766, 0.3141, 0.6221], ["La", 0.0206, 0.0287, 0.9214], ["La", 0.5541, 0.7652, 0.8083], ["O", 0.6571, 0.7034, 0.6836], ["O", 0.4424, 0.6192, 0.7655], ["O", 0.4886, 0.2993, 0.9549], ["La", 0.4069, 0.141, 0.8224], ["La", 0.4347, 0.7368, 0.6873], ["O", 0.3403, 0.0069, 0.5857], ["La", 0.5936, 0.078, 0.7203], ["O", 0.6315, 0.1469, 0.8286], ["O", 0.247, 0.7669, 0.6545], ["O", 0.1147, 0.1107, 0.4555]]}, "structure_after_r2scan": {"lattice_angstrom": [[10.88, 0.0, 0.0], [0.0, 10.88, 0.0], [0.0, 0.0, 31.267]], "sites_fractional": [["Si", 0.0198, 0.0017, 0.4333], ["Si", 0.2155, 0.2261, 0.437], ["Si", 0.9675, 0.476, 0.44], ["Si", 0.2616, 0.762, 0.4361], ["Si", 0.4722, 0.9672, 0.4354], ["Si", 0.7634, 0.2665, 0.4316], ["Si", 0.5247, 0.5053, 0.4294], ["Si", 0.7311, 0.7128, 0.4363], ["Si", 0.1154, 0.3741, 0.395], ["Si", 0.3711, 0.1231, 0.3944], ["Si", 0.1273, 0.8674, 0.3894], ["Si", 0.3724, 0.6194, 0.3935], ["Si", 0.631, 0.3717, 0.3857], ["Si", 0.874, 0.1172, 0.3931], ["Si", 0.6233, 0.8652, 0.3944], ["Si", 0.8734, 0.6162, 0.392], ["Si", 0.9971, 0.2468, 0.3489], ["Si", 0.2496, 0.9993, 0.3477], ["Si", 0.9968, 0.7454, 0.3482], ["Si", 0.2457, 0.496, 0.3498], ["Si", 0.496, 0.2453, 0.3481], ["Si", 0.746, 0.9955, 0.3496], ["Si", 0.4966, 0.7457, 0.3487], ["Si", 0.7523, 0.501, 0.3452], ["Si", 0.125, 0.125, 0.3045], ["Si", 0.375, 0.375, 0.3045], ["Si", 0.125, 0.625, 0.3045], ["Si", 0.375, 0.875, 0.3045], ["Si", 0.625, 0.125, 0.3045], ["Si", 0.875, 0.375, 0.3045], ["Si", 0.625, 0.625, 0.3045], ["Si", 0.875, 0.875, 0.3045], ["Si", 0.0, 0.0, 0.261], ["Si", 0.25, 0.25, 0.261], ["Si", 0.0, 0.5, 0.261], ["Si", 0.25, 0.75, 0.261], ["Si", 0.5, 0.0, 0.261], ["Si", 0.75, 0.25, 0.261], ["Si", 0.5, 0.5, 0.261], ["Si", 0.75, 0.75, 0.261], ["Si", 0.125, 0.375, 0.2175], ["Si", 0.375, 0.125, 0.2175], ["Si", 0.125, 0.875, 0.2175], ["Si", 0.375, 0.625, 0.2175], ["Si", 0.625, 0.375, 0.2175], ["Si", 0.875, 0.125, 0.2175], ["Si", 0.625, 0.875, 0.2175], ["Si", 0.875, 0.625, 0.2175], ["Si", 0.0, 0.25, 0.174], ["Si", 0.25, 0.0, 0.174], ["Si", 0.0, 0.75, 0.174], ["Si", 0.25, 0.5, 0.174], ["Si", 0.5, 0.25, 0.174], ["Si", 0.75, 0.0, 0.174], ["Si", 0.5, 0.75, 0.174], ["Si", 0.75, 0.5, 0.174], ["Si", 0.125, 0.125, 0.1305], ["Si", 0.375, 0.375, 0.1305], ["Si", 0.125, 0.625, 0.1305], ["Si", 0.375, 0.875, 0.1305], ["Si", 0.625, 0.125, 0.1305], ["Si", 0.875, 0.375, 0.1305], ["Si", 0.625, 0.625, 0.1305], ["Si", 0.875, 0.875, 0.1305], ["Si", 0.9978, 0.0033, 0.0861], ["Si", 0.2483, 0.253, 0.086], ["Si", 0.0004, 0.5007, 0.087], ["Si", 0.2504, 0.751, 0.0873], ["Si", 0.5009, 0.0018, 0.0871], ["Si", 0.7484, 0.2528, 0.0875], ["Si", 0.4988, 0.5024, 0.0862], ["Si", 0.7483, 0.7532, 0.0861], ["Si", 0.1263, 0.3805, 0.0413], ["Si", 0.3803, 0.1322, 0.044], ["Si", 0.1287, 0.8808, 0.0443], ["Si", 0.3774, 0.6305, 0.042], ["Si", 0.6279, 0.381, 0.0434], ["Si", 0.8738, 0.1329, 0.0427], ["Si", 0.6271, 0.8821, 0.0415], ["Si", 0.8761, 0.6283, 0.044], ["Si", 0.977, 0.2788, 0.9992], ["Si", 0.2737, 0.9902, 0.0025], ["Si", 0.0212, 0.7367, 0.0031], ["Si", 0.2335, 0.5276, 0.9985], ["Si", 0.5203, 0.2424, 0.9999], ["Si", 0.7299, 0.0319, 0.9985], ["Si", 0.4825, 0.777, 0.9988], ["Si", 0.7677, 0.4907, 0.9997], ["O", 0.1782, 0.8453, 0.8986], ["La", 0.9002, 0.6514, 0.8086], ["La", 0.7009, 0.9264, 0.516], ["O", 0.8583, 0.0566, 0.5425], ["La", 0.4995, 0.5163, 0.9173], ["O", 0.7159, 0.5448, 0.9549], ["O", 0.7686, 0.0152, 0.6945], ["La", 0.6463, 0.7236, 0.6062], ["O", 0.1174, 0.6717, 0.8284], ["O", 0.6612, 0.9431, 0.5913], ["O", 0.6221, 0.9162, 0.7662], ["O", 0.8896, 0.4355, 0.8122], ["Ca", 0.1707, 0.4507, 0.5293], ["O", 0.624, 0.6086, 0.4495], ["La", 0.3814, 0.8975, 0.9026], ["O", 0.4332, 0.7488, 0.6152], ["O", 0.9824, 0.3465, 0.552], ["La", 0.0458, 0.2602, 0.8207], ["O", 0.6239, 0.1364, 0.984], ["O", 0.864, 0.367, 0.4518], ["O", 0.9999, 0.9073, 0.6684], ["O", 0.8708, 0.1811, 0.7777], ["La", 0.8551, 0.0103, 0.6201], ["La", 0.2788, 0.5234, 0.812], ["O", 0.8663, 0.7474, 0.5901], ["O", 0.8312, 0.2049, 0.8704], ["La", 0.7791, 0.0021, 0.8245], ["La", 0.6793, 0.3729, 0.6459], ["O", 0.688, 0.2142, 0.4724], ["O", 0.8125, 0.2274, 0.6174], ["O", 0.3556, 0.5797, 0.5471], ["La", 0.1259, 0.9053, 0.8257], ["O", 0.9201, 0.8926, 0.7781], ["O", 0.1329, 0.1183, 0.873], ["O", 0.7842, 0.9846, 0.9532], ["O", 0.4147, 0.9785, 0.6783], ["La", 0.0216, 0.6889, 0.649], ["O", 0.1234, 0.6305, 0.9875], ["O", 0.251, 0.2658, 0.4858], ["O", 0.1385, 0.4632, 0.6743], ["O", 0.2061, 0.723, 0.4817], ["Ca", 0.8885, 0.5293, 0.5755], ["O", 0.0797, 0.4151, 0.8848], ["O", 0.5202, 0.0159, 0.4817], ["O", 0.6438, 0.861, 0.8681], ["O", 0.4111, 0.6324, 0.8659], ["O", 0.236, 0.3541, 0.5916], ["La", 0.7664, 0.7768, 0.9199], ["La", 0.2898, 0.3256, 0.7079], ["O", 0.9924, 0.9391, 0.479], ["La", 0.3498, 0.7942, 0.5451], ["O", 0.5752, 0.223, 0.5577], ["La", 0.1049, 0.6418, 0.9031], ["La", 0.6154, 0.1864, 0.8989], ["O", 0.2254, 0.0492, 0.9586], ["O", 0.436, 0.238, 0.755], ["O", 0.5653, 0.7641, 0.5342], ["La", 0.7969, 0.2534, 0.5413], ["La", 0.5001, 0.078, 0.6083], ["O", 0.1567, 0.3857, 0.7684], ["La", 0.714, 0.324, 0.7981], ["Ca", 0.5495, 0.5581, 0.5246], ["O", 0.9704, 0.7875, 0.9577], ["La", 0.1151, 0.0734, 0.5347], ["O", 0.1373, 0.0834, 0.7832], ["La", 0.4707, 0.2262, 0.4983], ["La", 0.2403, 0.2658, 0.9171], ["O", 0.1364, 0.1729, 0.6844], ["La", 0.9874, 0.0602, 0.7285], ["La", 0.1965, 0.9801, 0.6403], ["O", 0.9357, 0.6434, 0.7276], ["O", 0.7962, 0.7566, 0.4802], ["La", 0.301, 0.5392, 0.6191], ["O", 0.6795, 0.5089, 0.5796], ["O", 0.3752, 0.8826, 0.9873], ["O", 0.3493, 0.9191, 0.8282], ["O", 0.3279, 0.3377, 0.8538], ["O", 0.8717, 0.3845, 0.9842], ["O", 0.7235, 0.3905, 0.7239], ["La", 0.0111, 0.7467, 0.5211], ["O", 0.6965, 0.66, 0.7817], ["O", 0.4216, 0.1025, 0.8932], ["La", 0.8668, 0.4055, 0.8988], ["O", 0.8911, 0.6237, 0.8855], ["O", 0.8891, 0.4771, 0.6471], ["O", 0.366, 0.8673, 0.4496], ["O", 0.0562, 0.0963, 0.6022], ["La", 0.7722, 0.8108, 0.7242], ["La", 0.9547, 0.4446, 0.7199], ["O", 0.0105, 0.538, 0.4842], ["O", 0.641, 0.3929, 0.8785], ["O", 0.0255, 0.2263, 0.9542], ["O", 0.0882, 0.5979, 0.5805], ["O", 0.4334, 0.4819, 0.6769], ["O", 0.2813, 0.4905, 0.9509], ["O", 0.4831, 0.4291, 0.4715], ["O", 0.5275, 0.7352, 0.9513], ["O", 0.5443, 0.2132, 0.6614], ["O", 0.9192, 0.9025, 0.8716], ["Ca", 0.5756, 0.5436, 0.7286], ["O", 0.1355, 0.8744, 0.558], ["La", 0.0522, 0.3094, 0.6231], ["La", 0.0189, 0.0088, 0.9259], ["La", 0.5238, 0.7671, 0.8106], ["O", 0.6221, 0.707, 0.6835], ["O", 0.411, 0.6314, 0.7648], ["O", 0.4748, 0.3031, 0.955], ["La", 0.3723, 0.1442, 0.8182], ["La", 0.4075, 0.7657, 0.6894], ["O", 0.3205, 0.0325, 0.5724], ["La", 0.5715, 0.0914, 0.7205], ["O", 0.6027, 0.1509, 0.8243], ["O", 0.2164, 0.7581, 0.6593], ["O", 0.1181, 0.113, 0.447]]}, "definitions": "The barrier for holes is the channel's valence edge less the insulator's, and that for electrons is the insulator's conduction edge less the channel's. By our own rule, the glass's valence edge passes over one filled level for every 20 anions, which in oxides usually puts it 0.2 to 0.7 eV under the highest, and with nitrogen can put it further. Its conduction edge passes over up to as many empty levels that are spread over fewer than ten atoms.", "run_times": ["r²SCAN and HSE06 on the channel's crystal in our DFT code (8 atoms): 26 s on 16 vCPUs (Intel Xeon).", "melt, quench and vibrations of the glass with PET-MAD, 6 runs (93 atoms): 1,670 to 1,795 s each on 4 vCPUs (AMD EPYC).", "r²SCAN relaxation of the glass in our DFT code, 6 runs (93 atoms): 299 to 1,258 s each on 16 vCPUs (AMD EPYC, Intel Xeon).", "levels of the glass in our DFT code, once with HSE06 and twice with dielectric-dependent PBE0, 6 runs (93 atoms): 325 to 815 s each on 16 vCPUs (AMD EPYC, Intel Xeon).", "melt and quench of the insulator on the channel with PET-MAD, 10 runs (202 atoms): 505 to 1,480 s each on 16 vCPUs (AMD EPYC, Intel Xeon).", "r²SCAN relaxation of the stack in our DFT code, 10 runs (202 atoms): 169 to 538 s each on 16 vCPUs (AMD EPYC, Intel Xeon)."]}